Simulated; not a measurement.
{"material": "amorphous Al₈₃Ti₁₇ oxide", "family": "amorphous high-κ oxides", "design": {"base": "Al", "second": "Ti", "second_percent": 17, "third": null, "third_percent": 0, "fourth": null, "fourth_percent": 0, "nitrogen": 0}, "nominal_atomic_percent": {"Al": 32.11, "O": 61.32, "Ti": 6.58}, "method": "One cell of this glass, which learned potentials quenched from the melt and DFT then relaxed. One cell's values scatter about the glass's. Springs kept the hot anions from pairing. So fast a quench leaves more disorder than a real glass has, and the composition may really crystallise or unmix. VASP then calculated the cells in r²SCAN+rVV10 at one k-point, without spin. A cell counts as relaxed if no force is over 0.15 eV/Å. A learned potential proposes how the ions follow a strain or a field, and directions in which it slides are pinned. That can leave one cell's modulus a fifth too high. The moduli are Voigt's averages, an upper bound. Neighbours are counted within 1.32 times the cation's usual distance to its three nearest anions, and their means are over the cations. The mean bond length averages each kind of bond's median. The formation energy is from the elements' crystals and molecules, whose runs had their own cutoff and k-meshes, with no correction. The electrons' responses are plain r²SCAN's. The spectrum is of independent electrons on a finer mesh, with the empty bands raised by HSE06's shift. Tauc's line is fitted where α is 30,000 to 200,000 per cm, and no gap is given where it ends well below the cells' lowest transitions. The index is at 633 nm, from ε∞ in a finite field, with that spectrum's dispersion.", "check_against_measurements": {"summary": "Against measurements on dense films and bulk glasses of oxides and oxynitrides, this method's mean error, and its root-mean-square error in a change, were: density 1% low and 5% (45 cases); Young's modulus 18% low and 21% (29 cases); index 1% high and 3% (34 cases); dielectric constant κ 3% low and 37% (76 cases); Tauc gap 13% low and 23% (31 cases, and 1 with no value). Over amorphous materials of all sorts, they were 1% high and 2% for 50 bond lengths, and 1% high and 13% for 53 coordination numbers. No formation energy or thermal conductivity was compared.", "properties": {"density": {"bar": "met", "least_change_taken_as_resolved": "12%"}, "Young's modulus": {"bar": "missed, with an error in a change of 21% (23% among films), against a bar of 11% and 64% for predicting no change", "least_change_taken_as_resolved": "26%"}, "refractive index": {"bar": "missed, with an error in a change of 4.1% among films, against a bar of 3.5% and 19% for predicting no change", "least_change_taken_as_resolved": "7%"}, "dielectric constant κ": {"bar": "missed, with an error in a change of 37% (45% among films), against a bar of 15% and 90% for predicting no change", "least_change_taken_as_resolved": "57%"}, "Tauc gap": {"bar": "missed, with an error in a change of 23%, against a bar of 9% and 39% for predicting no change", "least_change_taken_as_resolved": "26%"}, "mean bond length": {"bar": "missed, with an error in a change of 2.7% among films, against a bar of 2% and 22% for predicting no change", "least_change_taken_as_resolved": "4%"}, "mean coordination number": {"bar": "missed, with an error in a change of 13% (15% among films), against a bar of 10% and 69% for predicting no change", "least_change_taken_as_resolved": "17%"}}}, "atoms_in_the_cell": {"Al": 32, "O": 62, "Ti": 7}, "density_g_per_cm3": 3.555, "youngs_modulus_gpa": 171.921, "mean_coordination": 4.974, "mean_bond_length_angstrom": 1.85, "formation_energy_ev_per_atom": -3.245, "bulk_modulus_gpa": 120.252, "shear_modulus_gpa": 68.13, "failures": [], "structure_from_the_learned_potential": {"cubic_cell_side_angstrom": 10.097, "positions_angstrom": {"Al": [[5.475, 5.55, 2.555], [8.728, 9.142, 2.053], [4.83, 0.31, 3.901], [3.697, 9.897, 6.999], [5.681, 8.477, 1.672], [4.949, 4.044, 5.804], [0.97, 8.627, 7.388], [8.657, 9.523, 9.017], [4.451, 6.313, 9.038], [9.305, 1.761, 0.635], [4.571, 7.805, 4.898], [2.05, 4.784, 9.007], [5.908, 9.206, 8.821], [2.789, 2.308, 5.606], [2.856, 5.907, 1.219], [7.686, 3.556, 2.576], [7.999, 6.612, 2.591], [6.573, 7.022, 7.357], [4.613, 2.819, 2.953], [6.249, 1.843, 8.192], [3.751, 2.961, 0.156], [9.694, 6.231, 7.658], [1.532, 3.165, 2.534], [0.434, 6.543, 4.732], [7.114, 1.988, 5.438], [7.248, 8.967, 4.9], [6.338, 1.099, 0.909], [0.392, 7.272, 0.317], [2.329, 5.449, 6.486], [3.09, 8.869, 9.8], [2.935, 5.468, 3.886], [1.467, 1.641, 8.396]], "O": [[3.608, 7.223, 0.196], [1.39, 5.059, 4.96], [6.668, 5.943, 3.766], [8.01, 1.701, 7.074], [2.699, 1.253, 7.029], [8.099, 4.987, 1.545], [2.31, 0.575, 9.839], [7.163, 0.574, 9.301], [8.864, 5.15, 8.887], [3.727, 9.352, 5.295], [3.788, 4.782, 0.112], [10.08, 7.676, 8.722], [4.873, 9.347, 0.243], [5.363, 1.269, 2.425], [9.94, 2.357, 9.212], [0.038, 0.006, 8.057], [1.598, 2.501, 4.272], [3.902, 6.34, 2.623], [0.446, 2.329, 6.813], [8.886, 4.12, 6.091], [0.694, 1.96, 1.543], [6.128, 7.897, 5.736], [1.512, 7.527, 3.764], [1.007, 9.661, 5.754], [1.966, 4.876, 2.484], [6.32, 6.841, 1.534], [2.369, 3.045, 9.116], [7.39, 3.223, 8.871], [5.236, 2.123, 9.807], [0.73, 7.095, 6.416], [4.1, 1.84, 4.494], [2.688, 0.007, 2.759], [5.061, 7.748, 8.099], [5.059, 8.675, 3.337], [2.631, 8.835, 8.013], [7.985, 8.314, 3.464], [9.416, 10.062, 0.523], [7.813, 2.171, 1.428], [0.849, 4.883, 7.662], [7.061, 9.596, 1.509], [9.146, 7.485, 1.41], [5.229, 0.303, 7.7], [6.008, 5.363, 6.3], [3.122, 5.812, 8.005], [0.175, 9.733, 2.898], [3.485, 6.462, 5.314], [8.501, 9.284, 6.078], [7.441, 8.321, 8.527], [5.844, 3.896, 2.002], [5.809, 2.674, 6.555], [6.172, 5.745, 8.938], [3.196, 2.729, 1.841], [1.58, 8.514, 0.743], [9.613, 3.56, 3.137], [7.117, 3.431, 4.327], [3.26, 3.859, 6.31], [9.022, 6.05, 4.093], [8.194, 6.487, 6.705], [4.398, 4.312, 4.042], [8.967, 1.624, 4.769], [1.328, 5.797, 0.2], [6.444, 0.459, 4.78]], "Ti": [[1.57, 9.28, 4.015], [7.578, 5.327, 5.279], [9.072, 3.299, 7.842], [9.51, 0.614, 6.24], [7.394, 4.8, 9.856], [10.01, 3.209, 4.814], [1.479, 0.215, 1.395]]}}, "structure_relaxed_by_dft": {"cubic_cell_side_angstrom": 10.076, "positions_angstrom": {"Al": [[5.462, 5.54, 2.532], [8.715, 9.128, 2.061], [4.818, 0.308, 3.89], [3.705, 9.869, 6.981], [5.674, 8.459, 1.661], [4.927, 4.019, 5.787], [0.979, 8.621, 7.362], [8.663, 9.47, 8.995], [4.434, 6.3, 9.024], [9.282, 1.749, 0.615], [4.557, 7.777, 4.872], [2.039, 4.769, 8.991], [5.911, 9.187, 8.802], [2.767, 2.293, 5.599], [2.846, 5.905, 1.221], [7.667, 3.535, 2.566], [7.986, 6.599, 2.594], [6.549, 6.997, 7.344], [4.597, 2.806, 2.944], [6.256, 1.837, 8.171], [3.748, 2.951, 0.15], [9.663, 6.235, 7.652], [1.515, 3.162, 2.521], [0.428, 6.53, 4.722], [7.1, 1.986, 5.436], [7.235, 8.949, 4.906], [6.319, 1.084, 0.897], [0.391, 7.268, 0.322], [2.317, 5.439, 6.473], [3.093, 8.862, 9.783], [2.929, 5.443, 3.877], [1.468, 1.63, 8.368]], "O": [[3.61, 7.219, 0.209], [1.376, 5.046, 4.952], [6.638, 5.94, 3.758], [7.998, 1.71, 7.067], [2.696, 1.236, 7.014], [8.082, 4.976, 1.556], [2.316, 0.573, 9.821], [7.167, 0.564, 9.278], [8.846, 5.159, 8.888], [3.711, 9.325, 5.275], [3.777, 4.775, 0.114], [10.043, 7.692, 8.708], [4.876, 9.343, 0.241], [5.347, 1.261, 2.414], [9.925, 2.348, 9.179], [0.058, 0.024, 8.037], [1.588, 2.494, 4.254], [3.894, 6.33, 2.623], [0.459, 2.334, 6.783], [8.861, 4.111, 6.088], [0.689, 1.958, 1.524], [6.109, 7.872, 5.723], [1.496, 7.509, 3.745], [1.003, 9.64, 5.735], [1.954, 4.871, 2.474], [6.316, 6.824, 1.515], [2.366, 3.037, 9.09], [7.382, 3.238, 8.855], [5.233, 2.118, 9.776], [0.725, 7.079, 6.409], [4.088, 1.836, 4.49], [2.699, 0.013, 2.756], [5.044, 7.738, 8.085], [5.052, 8.655, 3.323], [2.633, 8.818, 7.997], [7.982, 8.296, 3.475], [9.414, 10.031, 0.521], [7.796, 2.158, 1.417], [0.825, 4.872, 7.654], [7.057, 9.575, 1.511], [9.13, 7.471, 1.417], [5.239, 0.297, 7.669], [5.981, 5.345, 6.282], [3.102, 5.805, 7.991], [0.184, 9.723, 2.902], [3.467, 6.445, 5.303], [8.483, 9.259, 6.092], [7.429, 8.28, 8.519], [5.831, 3.88, 1.999], [5.796, 2.669, 6.552], [6.146, 5.722, 8.9], [3.181, 2.72, 1.831], [1.583, 8.504, 0.75], [9.594, 3.536, 3.118], [7.107, 3.426, 4.321], [3.238, 3.848, 6.294], [9.002, 6.015, 4.082], [8.169, 6.465, 6.692], [4.383, 4.296, 4.029], [8.938, 1.623, 4.763], [1.322, 5.795, 0.194], [6.429, 0.457, 4.778]], "Ti": [[1.586, 9.259, 4.007], [7.547, 5.314, 5.262], [9.067, 3.324, 7.836], [9.486, 0.617, 6.229], [7.372, 4.807, 9.851], [9.988, 3.209, 4.806], [1.481, 0.227, 1.395]]}}, "run_times": ["melt and quench on the learned potential PET-MAD-S 1.6 (with VASP's single points, to correct its pressure), 6 runs (98 to 101 atoms): 3,497 to 9,302 s each on 4 vCPUs (AMD EPYC, Intel Xeon).", "r²SCAN+rVV10 relaxation in VASP, 6 runs (98 to 101 atoms): 217 to 903 s each on 16 vCPUs (AMD EPYC, Intel Xeon).", "r²SCAN response to a field in VASP, 4 runs (98 to 101 atoms): 558 to 979 s each on 16 vCPUs (AMD EPYC, Intel Xeon).", "r²SCAN+rVV10 force constants in VASP, 4 runs (98 to 101 atoms): 484 to 845 s each on 16 vCPUs (AMD EPYC, Intel Xeon).", "r²SCAN+rVV10 elastic constants in VASP, 6 runs (98 to 101 atoms): 668 to 1,339 s each on 16 vCPUs (AMD EPYC, Intel Xeon).", "HSE06 levels in VASP, 4 runs (98 to 101 atoms): 81 to 223 s each on 16 vCPUs (AMD EPYC, Intel Xeon).", "r²SCAN optical spectrum in VASP, 4 runs (98 to 101 atoms): 285 to 1,326 s each on 16 vCPUs (AMD EPYC, Intel Xeon)."]}